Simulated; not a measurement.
{"formula": "AsHS2", "space_group": "Pna2_1", "property": "relaxed structure and formation energy", "method": {"name": "r²SCAN+rVV10", "program": "dft", "known_error": "On molecular and organic crystals with hydrogen in our tests, none with a Hubbard U, it put 14 formation energies 0.1 eV per atom below their measured enthalpies, and made volumes 5% too small, on average. Its competing phases and elements may have used any of our builds. Put on one zero, their energies agreed within 0.13 meV per atom in nine of ten, but about one magnetic run in fifty ended in another state."}, "notes": ["A learned potential took the relaxation's first steps, and DFT finished it. No distortion of lower symmetry was looked for, except any that an order of spins or orbitals brings, so the crystal may be unstable against one.", "The hull is built from a list of measured and predicted phases of these elements, in the same method. Most of those were relaxed by a learned potential and then loosely by DFT, which in a few left the potential's cell as it was.", "The formation energy leaves out zero-point energy, which matters with so much hydrogen.", "A label such as S1 counts that element's sites, in the structure's order.", "The gap in r²SCAN+rVV10 is typically 20 to 30% too narrow, by our tests."], "caution": "Some of these results are doubtful; see the notes after them.", "structure": {"cell": {"a": 8.267, "b": 9.175, "c": 4.131}, "sites": [["As", "4a", 0.0909, 0.1359, 0], ["H", "4a", 0.085, 0.4107, 0.2153], ["S", "4a", 0.0212, 0.6892, 0.8289], ["S", "4a", 0.1555, 0.9522, 0.3578]], "relaxed_in": "r²SCAN+rVV10", "before_relaxation": {"source": "a calculated one from the Alexandria database", "space_group": "Pna2_1", "cell": {"a": 7.989, "b": 10.767, "c": 4.196}, "sites": [["As", "4a", 0.0802, 0.1205, 0], ["H", "4a", 0.0616, 0.3541, 0.2217], ["S", "4a", 0.0486, 0.7329, 0.8246], ["S", "4a", 0.1691, 0.9707, 0.369]]}}, "values": {"formation_energy_eV_per_atom": -0.173, "energy_above_hull_meV_per_atom": 1, "cohesive_energy_eV_per_atom": 3.06, "band_gap_eV": 2.75, "gap_is_direct": false, "least_direct_gap_eV": 2.88, "density_g_per_cm3": 2.97, "volume_Å3_per_atom": 19.58, "magnetic_order": "none", "dimensions_of_bonding": 1, "is_polar": true, "nearest_neighbours_Å": {"H–S": 1.35, "As–S": 2.27}, "neighbours": {"As": "3 S (1 at 2.27 and 2 at 2.30 Å) [AsS₃ trigonal pyramid]", "H": "1 S at 1.35 Å, facing 1 S at 2.63 Å (S–H···S 145°)", "S1": "1 H at 1.35 Å and 1 As at 2.30 Å", "S2": "2 As at 2.27 and 2.30 Å (103° apart)"}, "lowest_mixture_of_other_formulas": [{"formula": "As2S3", "space_group": "P2_1/c", "share_of_atoms": 0.625, "formation_energy_eV_per_atom": -0.172, "structure_is_from": "the Materials Project"}, {"formula": "H2S", "space_group": "Pbcm", "share_of_atoms": 0.375, "formation_energy_eV_per_atom": -0.175, "structure_is_from": "the Materials Project"}], "energy_above_that_mixture_meV_per_atom": 1}, "notes_on_the_results": {"notes": ["The crystal's relaxation moved far from the starting structure.", "Through its 3 S, As shares corners with 2 As (As–S–As 103°).", "The strongest bonds, judged by their lengths, form chains, and the shortest contact between those is H–S at 2.63 Å. Between atoms other than H it is S–S at 3.45 Å.", "The formation energy is relative to grey As, H₂ molecules and orthorhombic S₈.", "No moments survive from a start with parallel spins.", "The band gap is indirect, from a point near k = (0, 0.26, 0.23) to a point near k = (0.2, 0.33, 0). The least direct gap lies at a point near k = (0.4, 0.04, 0.17). Here k is in the reciprocal axes of the conventional cell."]}, "run_times": {"relaxation_and_ground_state": ["The learned potential PET-MAD, first guess at the structure, which DFT may not use (16 atoms): 14 s on 4 vCPUs (AMD EPYC).", "r²SCAN+rVV10 single point (16 atoms, 36 k-points, spin-polarised): 30 s on 4 vCPUs (Intel Xeon).", "r²SCAN+rVV10 relaxation, 3 runs (16 atoms): from 6 s (36 k-points, 2 steps) to 12 s (126 k-points, 2 steps) on 16 vCPUs, summing to 29 s.", "r²SCAN+rVV10 single point with band energies, 2 runs (16 atoms, 36 k-points): 9 s (bands at 43 k-points) and 13 s (bands at 77 k-points) on 16 vCPUs (Intel Xeon).", "Together these used 17 vCPU-minutes."]}}